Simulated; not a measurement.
{"formula": "YMgAu4", "space_group": "C2/m", "property": "surface energy and work function", "of": {"face": "(1 1 -2)", "termination": "YMgAu4, with YMgAu4 at 2.56 Å beneath it as cut"}, "method": {"name": "r²SCAN on a slab", "program": "dft", "known_error": "In our r²SCAN tests, work functions were 0.2 eV too low on average and up to 0.7 (37 faces of 16 crystals), and five elements' mean surface energies within 21% of measurement; compounds' are untested."}, "notes": ["The surface stress is rough: in our test on one face of a metal, it went from 0.8 to 1.9 N/m with the mesh and the thickness.", "The cut breaks 13.2 Au–Au (2.92 to 3.32 Å), 8.8 Mg–Au (2.87 to 2.88 Å), 8.8 Y–Au (3.00 to 3.01 Å) and 2.2 Y–Y (3.70 Å) bonds per nm², for the two new faces together.", "The slab is bare and stoichiometric. A learned potential (PET-OMat) chose its cut and starting positions, from which r²SCAN relaxed it. A reconstruction may have been missed, and no other thickness was tried.", "The values leave out spin–orbit coupling."], "values": {"surface_energy_J_per_m2": 0.88, "work_function_eV": 3.92, "tensile_surface_stress_averaged_over_directions_N_per_m": 1.5, "outer_atoms_move_out_from_slab_middle_A": {"Au": -0.04, "Y": 0.04, "Mg": -0.06}}, "structure": {"cell": {"a": 9.475, "b": 3.7, "c": 7.093, "beta": 110.63}, "sites": [["Y", "2a", 0, 0, 0], ["Mg", "2c", 0, 0, 0.5], ["Au", "4i", 0.3377, 0, 0.1887], ["Au", "4i", 0.3372, 0, 0.6566]], "relaxed_in": "r²SCAN", "starting_structure": "a calculated one from the Alexandria database", "slab": {"atoms": 30, "thickness_A": 12.8, "surface_cell": {"a": 5.09, "b": 8.94, "gamma": 89.6}}}, "ground_state": {"method": "r²SCAN", "program": "dft", "energy_above_hull_meV_per_atom": 29, "magnetic_order": "none"}, "run_times": {"this_property": ["The learned potential PET-OMat, first guess at the structure, which DFT may not use (6 atoms): 9 s on 4 vCPUs (AMD EPYC).", "The learned potential PET-OMat, screening and relaxations of candidate slabs, 3 runs (at most 112 atoms): from 35 s (1 face) to 4.1 min (15 faces) on 16 vCPUs (AMD EPYC), summing to 5.3 min.", "r²SCAN relaxation in a fixed cell, 4 runs (cell with vacuum): from 22 s (12 atoms, 100 k-points, 4 steps) to 68 s (30 atoms, 40 k-points, 4 steps) on 16 vCPUs, summing to 2.7 min.", "r²SCAN single point, 8 runs: from 26 s (6 atoms, 1,800 k-points) to 1.9 min (18 atoms, 120 k-points, cell with vacuum) on 16 vCPUs (Intel Xeon), summing to 9.3 min.", "Together these used 4.6 vCPU-hours.", "These runs were for 4 cuts of its faces together."]}}